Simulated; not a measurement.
{"formula": "Fr3ThF7", "space_group": "Cm", "property": "band gap", "method": {"name": "HSE06, without phonons or spin–orbit coupling, but for the values that name the coupling", "program": "dft"}, "notes": ["The change that spin–orbit coupling makes to the gap is from HSE06 made self-consistent with it.", "The remaining notes are on the crystal's structure and ground state.", "Nearly all the compounds of Fr from which the hull is built are copies of like elements' compounds, so a missing competing phase is likelier than usual."], "values": {"band_gap_eV": 7.29, "gap_type": "direct", "valence_top_at": "Γ", "conduction_bottom_at": "Γ", "least_direct_gap_eV": 7.29, "band_gap_with_spin_orbit_eV": 6.91, "gap_type_with_spin_orbit": "indirect", "least_direct_gap_with_spin_orbit_eV": 7.0}, "structure": {"cell": {"a": 9.647, "b": 9.227, "c": 7.887, "beta": 124.01}, "sites": [["Fr", "2a", 0, 0, 0], ["Fr", "4b", 0.0005, 0.261, 0.5012], ["Th", "2a", 0.4558, 0, 0.9689], ["F", "2a", 0.1659, 0, 0.7677], ["F", "2a", 0.3706, 0, 0.1886], ["F", "2a", 0.6226, 0, 0.8466], ["F", "4b", 0.1269, 0.3293, 0.2037], ["F", "4b", 0.3749, 0.2079, 0.7749]], "relaxed_in": "r²SCAN", "starting_structure": "a guess, made by putting other elements into another crystal's structure, with its cell estimated from like compounds, by learned potentials and a fit to DFT's volumes"}, "ground_state": {"method": "r²SCAN", "program": "dft", "energy_above_hull_meV_per_atom": 4, "band_gap_eV": 6.14, "band_gap_with_spin_orbit_eV": 5.86, "magnetic_order": "none"}, "notes_on_the_results": {"on_the_method": {"known_error": "In our tests on 19 halides to which it gave over 6 eV, HSE06 was 2 eV narrower than the measured gap on average."}}, "run_times": {"this_property": ["HSE06 single point with band energies, 2 runs (11 atoms): 11 s (12 k-points, bands at 1 k-point) and 18 s (16 k-points, bands at 3 k-points) on 16 vCPUs (Intel Xeon).", "HSE06+SOC single point with band energies (11 atoms, 12 k-points, bands at 1 k-point): 8.4 min on 32 vCPUs (Intel Xeon).", "Together these used 4.6 vCPU-hours."]}}